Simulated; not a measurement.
{"formula": "ZnAu2O4", "space_group": "I4_1/a", "property": "Seebeck coefficient against doping and temperature", "of": {"carriers": "holes"}, "method": {"name": "Boltzmann equation at a constant relaxation time, on HSE06's bands with spin–orbit coupling, as our own script fitted them to its levels and r²SCAN's", "program": "The DFT code and BoltzTraP2 26.3.1", "known_error": "In our only tests with gaps over 1 eV in r²SCAN, on three oxides and TiCoSb, whose gaps reach 2.2 eV, it fell short of all 14 measured coefficients, typically by a third."}, "notes": ["BoltzTraP2 interpolated the bands from 483 k-points that symmetry leaves distinct, and misses further points near the edges by about 2 meV.", "Each mass is that of one parabolic band with as many holes and the same conductivity or Seebeck coefficient.", "While one sign of carrier conducts, the coefficient depends on how the relaxation time changes with energy, and not on its length. The second set of values has scattering in proportion to the density of states, which in doped crystals missed measurements by more, nearly always falling short, and sometimes had the wrong sign.", "Doping only moves the Fermi level in the static crystal's bands, which is crude at 10²¹ per cm³. Phonon drag and polarons are left out, and whether the crystal can be so doped or so heated isn't calculated.", "The remaining notes are on the crystal's structure and ground state.", "The gap of an oxide of Zn, Cd, In or tetravalent Sn in r²SCAN is often half the real one."], "caution": "Some of these results are doubtful; see the notes after them.", "values": {"net_doping_per_cm3": [1e+18, 1e+19, 1e+20, 1e+21], "seebeck_coefficient_microvolt_per_K": {"300 K": [693, 496, 305, 124], "600 K": [764, 566, 367, 169], "900 K": [788, 589, 391, 189]}, "seebeck_coefficient_with_scattering_by_density_of_states_microvolt_per_K": {"300 K": [534, 339, 174, 114], "600 K": [715, 518, 327, 170], "900 K": [773, 575, 379, 190]}, "seebeck_coefficient_by_axis_microvolt_per_K": {"a": {"300 K": [694, 497, 306, 125], "600 K": [764, 566, 368, 169], "900 K": [788, 589, 391, 189]}, "c": {"300 K": [631, 434, 253, 95], "600 K": [724, 526, 329, 137], "900 K": [781, 583, 386, 200]}}, "conductivity_over_relaxation_time_1e18_per_ohm_m_s": {"300 K": [0.039, 0.39, 3.9, 37], "600 K": [0.036, 0.36, 3.6, 35], "900 K": [0.034, 0.34, 3.4, 33]}, "conductivity_over_relaxation_time_by_axis_1e18_per_ohm_m_s": {"a": {"300 K": [0.058, 0.58, 5.7, 55], "600 K": [0.054, 0.54, 5.4, 52], "900 K": [0.05, 0.5, 5.0, 49]}, "c": {"300 K": [0.0019, 0.019, 0.17, 1.2], "600 K": [0.0012, 0.012, 0.11, 0.95], "900 K": [0.00097, 0.0097, 0.096, 0.86]}}, "fermi_level_below_the_valence_band_top_eV": {"300 K": [-0.12, -0.06, 0.0, 0.09], "600 K": [-0.32, -0.2, -0.08, 0.07], "900 K": [-0.53, -0.35, -0.17, 0.03]}, "conductivity_mass_in_electron_masses": {"300 K": [0.72, 0.72, 0.73, 0.77], "600 K": [0.77, 0.77, 0.78, 0.8], "900 K": [0.83, 0.83, 0.83, 0.86]}, "seebeck_mass_in_electron_masses": {"300 K": [4.7, 4.7, 4.9, 4.7], "600 K": [4.1, 4.1, 4.0, 3.6], "900 K": [3.3, 3.3, 3.2, 2.9]}, "highest_power_factor_over_relaxation_time_1e10_W_per_m_K2_s": {"300 K": 60, "600 K": 100, "900 K": 120}, "doping_at_that_power_factor_per_cm3": {"300 K": 6e+20, "600 K": 9e+20, "900 K": 1e+21}, "seebeck_coefficient_at_that_power_factor_microvolt_per_K": {"300 K": 160, "600 K": 179, "900 K": 189}, "gap_of_these_bands_eV": 2.74}, "structure": {"origin_choice": 2, "cell": {"a": 5.663, "c": 10.441}, "sites": [["Au", "8c", 0, 0, 0], ["Zn", "4b", 0, 0.25, 0.625], ["O", "16f", 0.1947, 0.0571, 0.8411]], "relaxed_in": "r²SCAN", "starting_structure": "a guess, made by putting other elements into a structure that a learned potential had relaxed, and scaling its cell"}, "ground_state": {"method": "r²SCAN", "program": "dft", "energy_above_hull_meV_per_atom": 49, "magnetic_order": "none"}, "notes_on_the_results": {"notes": ["The bands are r²SCAN's, corrected by a fit to HSE06's own levels at 36 k-points. Near the edges the fit misses a point that is left out of it by about 6 meV, on average.", "The bands have a gap of 2.74 eV, against a gap of 1.66 eV in r²SCAN with spin–orbit coupling.", "Within 0.3 eV of their top, the valence bands have maxima at Γ (one valley), at the zone-boundary point k = (0.5, 0, 0.5) (2 valleys, 0.04 eV lower) and at Γ (one valley, 0.15 eV lower). Here k is in the reciprocal axes of the conventional cell. Valleys with a barrier of under 15 meV between them count as one.", "The values without an axis are for grains of all orientations side by side. It can conduct under 5% as well along c as it does at best, so the coefficient there is of little use.", "The highest power factor is sought among the dopings of 10¹⁷ to 10²¹ per cm³ that give the coefficient the carriers' own sign, and leave the Fermi level within 0.5 eV of the gap. At 900 K it is still rising at one of those limits.", "The remaining notes are on the crystal's structure and ground state.", "The crystal lies 49 meV per atom above another structure of this formula, one from our own calculations in space group C2/m."]}, "run_times": {"this_property": ["r²SCAN+SOC single point with band energies, 9 runs (14 atoms, 4×4×4 k-mesh): from 4 s (bands at 6 k-points) to 58 s (bands at 101 k-points) on 16 vCPUs, summing to 4.4 min.", "Gaussian-process model of a hybrid's correction to the bands, 3 runs: 1 to 2 s each on 4 vCPUs (AMD EPYC), summing to 5 s.", "HSE06+SOC single point with band energies, 2 runs (14 atoms, 3×3×3 k-mesh, light settings): 2.2 min (bands at 18 k-points) and 2.3 min (bands at 12 k-points) on 16 vCPUs (Intel Xeon).", "BoltzTraP2, band interpolation and Boltzmann transport (14 atoms, 10 bands, 483 irreducible k-points): 6 s on 4 vCPUs (AMD EPYC).", "BoltzTraP2, band interpolation and search for valleys (14 atoms, 10 bands, 483 irreducible k-points): 4 s on 4 vCPUs (AMD EPYC).", "Together these used 2.4 vCPU-hours."]}}